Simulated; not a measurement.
{"formula": "V2RhIr", "space_group": "Amm2", "property": "orbital make-up of the electronic states", "method": {"name": "r²SCAN, with Löwdin's projections of the states", "program": "our DFT code", "known_error": "In our tests on 61 crystals, our DFT code and VASP agreed within 0.05 eV on a centre and 1 point on a share nine times in ten, but another choice of orbitals often changes a share by 10 to 60% of itself, and typically moves a centre by 0.1 eV, or by 0.3 for an early metal's d and 0.7 for a metal's p."}, "notes": ["Our DFT code projects the states on free atoms' orbitals, made orthogonal by Löwdin's method, and our own script averages over energy, so counts and shares are approximate.", "A shell's centre is the mean energy of the middle 80% of its filled states, over all its element's atoms, and its marks are the means around their 10% and 90% points. Its count includes its share of the bonds, so a formally empty shell has one too.", "Energies are from the Fermi level, and states are counted down to −12 eV, or −17 for V 3d. A shell may have gaps between its marks, so its centre is a mean and needn't be a level. Weight in a distant band can pull a mark far out, and the centre too.", "Densities of states are of both spins, and are converged to about 5%, except beside narrow peaks and in dips. Those at the Fermi level are averaged over about 0.1 eV, so beside a steep edge they take in its tail.", "The rest of the states lies in shells that aren't named, such as most elements' outer s, or in no orbital, as between the atoms. Most metals' empty p shells aren't projected on, so their neighbours' counts and shares take in part of that weight.", "These states are calculated without spin–orbit coupling, which would split Ir 5d."], "caution": "The crystal's structure or ground state is in some doubt; see the notes after the results.", "structure": {"cell": {"a": 2.802, "b": 5.744, "c": 6.715}, "sites": [["V", "4d", 0, 0.2046, 0], ["Rh", "2b", 0.5, 0, 0.2846], ["Ir", "2b", 0.5, 0, 0.7178]], "relaxed_in": "r²SCAN", "starting_structure": "a calculated one from the Open Quantum Materials Database"}, "values": {"filled_shells": {"V 3d": {"electrons_per_atom": 3.9, "centre_eV": -2.16, "lower_mark_eV": -5.0, "upper_mark_eV": -0.3}, "Rh 4d": {"electrons_per_atom": 8.2, "centre_eV": -3.36, "lower_mark_eV": -5.2, "upper_mark_eV": -1.4}, "Ir 5d": {"electrons_per_atom": 7.9, "centre_eV": -3.72, "lower_mark_eV": -5.5, "upper_mark_eV": -1.5}}, "states_at_the_fermi_level_per_eV_per_atom": 0.39, "mean_states_per_eV_per_atom_in_ranges_from_the_fermi_level": {"−1.5 to 0 eV": 0.94, "−0.3 to 0 eV": 0.68, "0 to 0.3 eV": 0.41, "0 to 1.5 eV": 1.13}, "shares_at_the_fermi_level_percent": {"V 3d": 70, "Rh 4d": 9, "Ir 5d": 8, "the rest": 13}, "states_at_the_fermi_level_per_eV_per_atom_of_its_element": {"V 3d": 0.55, "Rh 4d": 0.14, "Ir 5d": 0.13}}, "ground_state": {"method": "r²SCAN", "program": "our DFT code", "energy_above_hull_meV_per_atom": 0, "magnetic_order": "antiferromagnetic", "kind_of_order_is_decided_in_this_method": false}, "notes_on_the_results": {"notes": ["Within 1.5 eV of the Fermi level the density of states, per eV and atom and averaged over about 0.1 eV, is highest (1.80) at +1.10 eV. Within 1.5 eV of the Fermi level it is lowest (0.38) at +0.10 eV.", "The remaining notes are on the crystal's structure and ground state.", "The magnetic order is undecided, since the lowest states are too close to rank with confidence. DFT often gives a metal weak moments that the real one lacks, so this one's may not be real."]}, "run_times": {"this_property": ["Our DFT code, r²SCAN single point with density of states (4 atoms, 832 k-points, 5,175-point k-mesh for the density of states, spin-polarised): 75 s on 16 vCPUs (AMD EPYC)."]}}